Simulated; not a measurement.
{"formula": "Ca3Au4In7", "space_group": "C2/m", "property": "electric field gradients and quadrupole couplings", "method": {"name": "r²SCAN", "program": "dft", "known_error": "These runs use's own PAW data, which differ from the ground state's."}, "notes": ["The gradients are for atoms at rest. Vzz is the tensor's principal value of largest size. A coupling is the size of eQVzz/h, for the isotope's tabulated quadrupole moment Q (Stone, IAEA, INDC(NDS)-0833, 2021). A site's number counts its element's sites in the structure's order.", "Spin–orbit coupling is left out, which can move the gradients at and beside Au and In. In our tests it moved some heavy elements' by next to nothing, and Bi's in Bi₂Se₃ by over half."], "caution": "Some of these results are doubtful; see the notes after them.", "structure": {"cell": {"a": 17.053, "b": 4.531, "c": 10.537, "beta": 125.56}, "sites": [["Ca", "2a", 0, 0, 0], ["Ca", "4i", 0.3054, 0, 0.2986], ["Au", "4i", 0.1221, 0, 0.8379], ["Au", "4i", 0.3401, 0, 0.7337], ["In", "2c", 0, 0, 0.5], ["In", "4i", 0.1603, 0, 0.4269], ["In", "4i", 0.322, 0, 0.974], ["In", "4i", 0.4934, 0, 0.7035]], "relaxed_in": "r²SCAN", "starting_structure": "a calculated one from the Alexandria database"}, "values": {"sites": {"Ca1": {"Vzz_1e21_V_per_m2": 0.72, "asymmetry": 0.76, "isotope": "43Ca", "quadrupole_coupling_size_MHz": 0.708, "highest_NQR_line_MHz": 0.142}, "Ca2": {"Vzz_1e21_V_per_m2": 1.92, "asymmetry": 0.35, "isotope": "43Ca", "quadrupole_coupling_size_MHz": 1.89, "highest_NQR_line_MHz": 0.4}, "Au1": {"Vzz_1e21_V_per_m2": -7.58, "asymmetry": 0.91, "Vzz_axis": "along b", "isotope": "197Au", "quadrupole_coupling_size_MHz": 100, "highest_NQR_line_MHz": 56.6}, "Au2": {"Vzz_1e21_V_per_m2": -6.09, "asymmetry": 0.86, "Vzz_axis": "towards a neighbouring In", "isotope": "197Au", "quadrupole_coupling_size_MHz": 80.6, "highest_NQR_line_MHz": 45.0}, "In1": {"Vzz_1e21_V_per_m2": -8.42, "asymmetry": 0.1, "isotope": "115In", "quadrupole_coupling_size_MHz": 157, "highest_NQR_line_MHz": 26.2}, "In2": {"Vzz_1e21_V_per_m2": 10.6, "asymmetry": 0.81, "isotope": "115In", "quadrupole_coupling_size_MHz": 198, "highest_NQR_line_MHz": 31.1}, "In3": {"Vzz_1e21_V_per_m2": -4.98, "asymmetry": 0.93, "isotope": "115In", "quadrupole_coupling_size_MHz": 92.9, "highest_NQR_line_MHz": 14.3}, "In4": {"Vzz_1e21_V_per_m2": -5.37, "asymmetry": 0.9, "isotope": "115In", "quadrupole_coupling_size_MHz": 100, "highest_NQR_line_MHz": 15.6}}}, "ground_state": {"method": "r²SCAN", "program": "dft", "energy_above_hull_meV_per_atom": 21, "magnetic_order": "none"}, "notes_on_the_results": {"notes": ["At Au1, a coarser mesh of k-points changes the gradient by 8%.", "At Au2, a coarser mesh of k-points changes the gradient by 8%.", "By Löwdin's projections in the DFT code, Au1's d orbitals hold 9.63 electrons, and dxy + dx²−y² − (dxz + dyz)/2 − dz² is +0.02, with z along the axis of Vzz; Au2's d orbitals hold 9.64 electrons, and dxy + dx²−y² − (dxz + dyz)/2 − dz² is +0.01, with z along the axis of Vzz. These counts move charge from anions to cations, so they compare only between sites with like neighbours, and to about 0.03 electron. A positive imbalance makes Vzz more positive, but uneven p orbitals, which aren't counted, often outweigh it.", "The gradient at Au1 and Au2 is less sure than the known error says. Those of linear gold(I) were 11 to 38% too small, and those of square-planar gold(III) up to 1.9 mm/s off, most of all where the measured one is near zero.", "At Ca1, Ca2, In1, In2, In3 and In4, a coarser mesh of k-points may change the gradient by up to a quarter, or by 0.04 × 10²¹ V/m² where it is small.", "Where the asymmetry is near 1, Vzz's sign and axis say little."]}, "run_times": {"this_property": ["r²SCAN single point with electric field gradients (14 atoms, 576 k-points): 17 s on 16 vCPUs (AMD EPYC).", "r²SCAN single point with electric field gradients on a coarser k-mesh as a check (14 atoms, 288 k-points): 1.8 min on 4 vCPUs (Intel Xeon).", "r²SCAN single point (14 atoms, 288 k-points): 28 s on 16 vCPUs (AMD EPYC).", "Together these used 19 vCPU-minutes."]}}